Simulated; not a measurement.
{"formula": "ZrVAl", "space_group": "Amm2", "property": "orbital make-up of the electronic states", "method": {"name": "r²SCAN, with Löwdin's projections of the states", "program": "our DFT code", "known_error": "In our tests on 61 crystals, our DFT code and VASP agreed within 0.05 eV on a centre and 1 point on a share nine times in ten, but another choice of orbitals often changes a share by 10 to 60% of itself, and typically moves a centre by 0.1 eV, or by 0.3 for an early metal's d and 0.7 for a metal's p."}, "notes": ["Our DFT code projects the states on free atoms' orbitals, made orthogonal by Löwdin's method, and our own script averages over energy, so counts and shares are approximate.", "A shell's centre is the mean energy of the middle 80% of its filled states, over all its element's atoms, and its marks are the means around their 10% and 90% points. Its count includes its share of the bonds, so a formally empty shell has one too.", "Energies are from the Fermi level, and states are counted down to −17 eV. A shell may have gaps between its marks, so its centre is a mean and needn't be a level. Weight in a distant band can pull a mark far out, and the centre too.", "Densities of states are of both spins, and are converged to about 5%, except beside narrow peaks and in dips. Those at the Fermi level are averaged over about 0.1 eV, so beside a steep edge they take in its tail.", "The rest of the states lies in shells that aren't named, such as most elements' outer s, or in no orbital, as between the atoms. Most metals' empty p shells aren't projected on, so their neighbours' counts and shares take in part of that weight.", "The remaining notes are on the crystal's structure and ground state.", "r²SCAN can give a metal moments that are too large, or that the real one lacks, and can choose the wrong order.", "r²SCAN's large moments on V made several metals' volumes over 5% too large in our tests."], "structure": {"cell": {"a": 8.721, "b": 5.311, "c": 9.138}, "sites": [["Zr", "4c", 0.1844, 0, 0], ["Zr", "4c", 0.3097, 0, 0.3351], ["V", "2a", 0, 0, 0.4943], ["V", "2b", 0.5, 0, 0.8358], ["V", "4d", 0, 0.2304, 0.2539], ["Al", "4c", 0.2452, 0, 0.67], ["Al", "4e", 0.5, 0.2439, 0.0816]], "relaxed_in": "r²SCAN", "starting_structure": "a calculated one from the Materials Project"}, "values": {"filled_shells": {"Zr 4d": {"electrons_per_atom": 3.1, "centre_eV": -1.47, "lower_mark_eV": -3.9, "upper_mark_eV": -0.3}, "V 3d": {"electrons_per_atom": 3.9, "centre_eV": -1.31, "lower_mark_eV": -2.8, "upper_mark_eV": -0.4}, "Al 3p": {"electrons_per_atom": 2.5, "centre_eV": -2.74, "lower_mark_eV": -6.0, "upper_mark_eV": -0.7}}, "states_at_the_fermi_level_per_eV_per_atom": 0.73, "mean_states_per_eV_per_atom_in_ranges_from_the_fermi_level": {"−1.5 to 0 eV": 1.17, "−0.3 to 0 eV": 0.74, "0 to 0.3 eV": 0.79, "0 to 1.5 eV": 0.75}, "shares_at_the_fermi_level_percent": {"Zr 4d": 40, "V 3d": 38, "Al 3p": 10, "the rest": 12}, "states_at_the_fermi_level_per_eV_per_atom_of_its_element": {"Zr 4d": 0.88, "V 3d": 0.83, "Al 3p": 0.22}}, "ground_state": {"method": "r²SCAN", "program": "our DFT code", "energy_above_hull_meV_per_atom": 61, "magnetic_order": "antiferromagnetic"}, "notes_on_the_results": {"notes": ["Within 1.5 eV of the Fermi level the density of states, per eV and atom and averaged over about 0.1 eV, is highest (1.58) at −0.65 eV. It stays above half of that from −1.93 to −0.28 eV, which reaches beyond those 1.5 eV. Within 1.5 eV of the Fermi level it is lowest (0.64) at +0.75 eV."]}, "run_times": {"this_property": ["Our DFT code, r²SCAN single point with density of states (24 atoms, 112 k-points, 832-point k-mesh for the density of states, spin-polarised): 4.8 min on 16 vCPUs (Intel Xeon)."]}}